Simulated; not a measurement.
{"fragment": "CH3CHCHC", "formula": "C4H5", "face": "Rh(111)", "about": "Part of a network of reactions for the thermal atomic layer deposition of Rh on itself. The slab was cut from the crystal at rev-vdW-DF2's lattice (a = 3.811 Å), and is 6.6 Å thick, with its lowest 50% of atoms held. In rev-vdW-DF2's tests of this slab with Cl, CO and an adatom, a finer k-mesh than the energies' moved an energy of adsorption by up to 0.01 eV (0.6%), a wider cell (where the site was the same) by 0.04 eV (2.1%), and more held layers by 0.06 eV (3.0%), where the percentages are of those energies' mean size. The clean slab has no moment in rev-vdW-DF2, but r²SCAN+rVV10 has a magnetic state that is 3 meV an atom lower, which isn't used.", "method": "Plane-wave PAW DFT. rev-vdW-DF2 made the structures and vibrations, from starts that learned potentials proposed, and r²SCAN+rVV10, optB88-vdW and RPBE are single points on those structures. optB88-vdW is close kin to rev-vdW-DF2, so their agreement shows little, and RPBE has no dispersion, so it binds large fragments too weakly. A star marks what is adsorbed. Each fragment is alone in its cell on a clean face, where a film that grows is crowded and rough. Energies are electronic, with no zero-point energy unless they say so. The slab is Rh64, with its lowest 32 atoms held, in a cell of 1.01 nm² by 25 Å, with a dipole correction. Its k-mesh is 2×2 shifted for structures and 3×3 shifted for energies, which are extrapolated from a Gaussian smearing of 0.2 eV. Each energy had a search for lower electronic states. rev-vdW-DF2's also tested for a magnet, and the other methods have spin only where it found one. Free molecules and solids were relaxed in rev-vdW-DF2 too, in cells and meshes of their own, and each method has one cutoff for them and the slab. Atoms count as bonded within 1.22 times the sum of their covalent radii plus 0.1 Å, and hollows of different stacking aren't told apart. Wavenumbers are with the slab held still, so by the reduced mass the stretch of a bond to one of its atoms is too low, by up to about half where that atom is much the lighter.", "search": "The learned potential PET-MAD relaxed 56 starts, which were made by docking it at random sites. It then tried 32 changes to the lowest. Another learned potential relaxed 96 more starts. DFT relaxed 4 of the proposed structures.", "known_errors": ["Against 9 binding energies of H, O and small molecules on Ru, Rh and Ir, derived from measurements, the mean absolute error was 0.33 eV (29% of the mean size) in rev-vdW-DF2, 0.49 (43%) in r²SCAN+rVV10, 0.33 (29%) in optB88-vdW and 0.29 (25%) in RPBE. In rev-vdW-DF2, all of them were too strong. RPBE's error is mostly that of NH₃ and two alkanes, which it binds too weakly or not at all. In rev-vdW-DF2, 7 differences between them of over 0.2 eV (0.61 on average) were 25% off, and 100% had the right sign. So rev-vdW-DF2 missed our pass mark (0.2 eV and 25%, with differences under 50% off and 85% right in sign). Trends between faces are barely tested. No measured case had a halogen, a precursor or a large ligand, or was on Mo or a compound.", "A random 75 early fragments were searched again, about three times as hard and from another seed. In rev-vdW-DF2 that found a state over 0.1 eV lower (3% of a mean formation energy) in 6 of them, by at most 0.8 eV. The larger ones among them had had about 50 to 65 starts on PET-MAD, where later ones have 112."], "first_starts_that_became_something_else_on_PET-MAD": {"CH3CH(C)CH*": 1}, "formation_energy_eV": {"reaction": "4 CH4(g) → CH3CHCHC* + 5.5 H2(g)", "rev-vdW-DF2": 3.03, "r²SCAN+rVV10": 3.29, "optB88-vdW": 3.08, "RPBE": 4.51, "range": "1.48 eV, 43% of their mean size (0.26 eV without RPBE)", "signs": "agree"}, "in_rev-vdW-DF2": {"bonded": "C to 3 Rh; C to 1 Rh (×2)", "bonds_to_the_slab_Å": {"C1–Rh(s)": [1.96, 1.98, 2.04], "C2–Rh(s)": [2.19], "C4–Rh(s)": [2.16]}, "own_bonds_Å": {"C1–C2": 1.43, "C2–H3": 1.1, "C2–C4": 1.48, "C4–H5": 1.1, "C4–C6": 1.51, "C6–H7": 1.1, "C6–H8": 1.11, "C6–H9": 1.1}, "bader_charge_e": -0.33, "bader_charges_e": {"C1": -0.35, "C2": -0.06, "H3": 0.06, "C4": -0.07, "H5": 0.04, "C6": 0.02, "H7": 0.01, "H8": 0.01, "H9": 0.0}, "work_function_eV": {"clean": 5.43, "with_it": 4.89}, "d_band_centre_of_the_bonded_atoms_when_clean_eV": -1.77, "largest_move_of_a_slab_atom_Å": 0.19, "wavenumbers_cm-1": "72 150 222 226 267 362 410 458 514 592 728 831 890 988 1057 1079 1146 1243 1313 1347 1414 1420 2890 2927 2943 2996 3009", "poses_and_their_eV_above_it_on_the_structures_mesh": [["C to 3 Rh; C to 1 Rh (×2)", 0.0], ["C to 3 Rh; C to 1 Rh (×2)", 0.05], ["C to 3 Rh", 0.17]], "structure_Å": "C1 0.00 0.00 1.24; C2 -0.73 -0.89 2.08; H3 -1.50 -0.51 2.76; C4 -0.29 -2.30 2.21; H5 0.78 -2.39 2.46; C6 -1.18 -3.18 3.07; H7 -0.85 -4.22 3.04; H8 -1.15 -2.84 4.12; H9 -2.23 -3.14 2.73; Rh(s) -1.48 -0.72 0.03; Rh(s) 1.36 -0.72 0.02; Rh(s) -0.08 1.65 0.15; Rh(s) -0.10 -3.02 0.18"}, "run_times": ["a search for a fragment's poses with the learned potential PET-MAD (73 atoms): 175 s on 16 vCPUs (AMD EPYC).", "relaxations with a learned potential, and not DFT (73 atoms): 19 s on one shared H100.", "rev-vdW-DF2 relaxation of a slab, 5 runs (64 to 73 atoms): 27 to 104 s each on 16 vCPUs (AMD EPYC).", "rev-vdW-DF2 single point on a slab, with a search for lower electronic states, 3 runs (64 to 73 atoms): 18 to 253 s each on 16 vCPUs (AMD EPYC).", "r²SCAN+rVV10 single point on a slab, with a search for lower electronic states, 2 runs (64 to 73 atoms): 101 to 130 s each on 16 vCPUs (AMD EPYC).", "optB88-vdW single point on a slab, with a search for lower electronic states, 2 runs (64 to 73 atoms): 40 to 59 s each on 16 vCPUs (AMD EPYC).", "RPBE single point on a slab, with a search for lower electronic states, 2 runs (64 to 73 atoms): 29 to 38 s each on 16 vCPUs (AMD EPYC).", "rev-vdW-DF2 force constants of an adsorbate by finite differences in the DFT code, 2 runs (73 atoms): 388 to 469 s each on 16 vCPUs (AMD EPYC)."]}